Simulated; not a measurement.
{"formula": "Li9SrCd3", "space_group": "C2/m", "property": "relaxed structure and formation energy", "method": {"name": "r²SCAN", "program": "dft", "known_error": "On alloys and other crystals with few anions or none in our tests, it missed measured formation enthalpies by 0.05 eV per atom and volumes by 1.5% on average. Its competing phases and elements may have used any of our builds. Put on one zero, their energies agreed within 0.13 meV per atom in nine of ten, but about one magnetic run in fifty ended in another state."}, "notes": ["A learned potential took the relaxation's first steps, and DFT finished it. No distortion of lower symmetry was looked for, except any that an order of spins or orbitals brings, so the crystal may be unstable against one.", "The hull is built from a list of measured and predicted phases of these elements, in the same method. Most of those were relaxed by a learned potential and then loosely by DFT, which in a few left the potential's cell as it was.", "The states at the Fermi level are averaged over about 0.1 eV.", "A label such as Li1 counts that element's sites, in the structure's order.", "The formation energy is relative to bcc Li, fcc Sr (ferromagnetic in r²SCAN, unlike the real metal; the moments lower that metal by about 8 meV per Sr atom) and hcp Cd.", "Our list of phases has no other structure of this formula, so none was compared.", "r²SCAN can give a metal moments that are too large, or that the real one lacks, and can choose the wrong order."], "caution": "Some of these results are doubtful; see the notes after them.", "values": {"formation_energy_eV_per_atom": -0.152, "energy_above_hull_meV_per_atom": 11, "cohesive_energy_eV_per_atom": 1.63, "band_gap_eV": 0.0, "states_at_fermi_level_per_eV_per_atom": 0.38, "unenhanced_sommerfeld_coefficient_mJ_per_K2_per_mol_of_atoms": 0.9, "density_g_per_cm3": 2.81, "volume_Å3_per_atom": 22.12, "magnetic_order": "ferromagnetic", "kind_of_order_is_decided_in_this_method": false, "net_moment_μB_per_formula_unit": 0.02, "dimensions_of_bonding": 3, "is_polar": false, "nearest_neighbours_Å": {"Li–Cd": 2.86, "Li–Li": 2.9, "Li–Sr": 3.52}, "neighbours": {"Li1": "2 Cd at 2.87 Å, 8 Li (4 at 2.90 and 4 at 3.13 Å) and 2 Sr at 3.87 Å [icosahedron]", "Li2": "3 Cd (1 at 2.86 and 2 at 2.91 Å), 7 Li at 2.90 to 3.26 Å and 2 Sr at 3.63 and 3.71 Å [distorted icosahedron]", "Li3": "9 Li at 2.98 to 3.51 Å, 3 Cd (1 at 3.02, 1 at 3.03 and 1 at 3.07 Å) and 1 Sr at 3.52 Å", "Sr": "14 Li at 3.52 to 3.87 Å and 6 Cd (4 at 3.79 and 2 at 3.83 Å)", "Cd1": "10 Li (2 at 2.87, 4 at 2.91 and 4 at 3.03 Å) and 2 Sr at 3.83 Å [icosahedron]", "Cd2": "8 Li at 2.86 to 3.07 Å, 2 Cd at 2.87 Å and 2 Sr at 3.79 Å [icosahedron]"}, "lowest_mixture_of_other_formulas": [{"formula": "Li4Cd", "space_group": "I4/m", "share_of_atoms": 0.865, "formation_energy_eV_per_atom": -0.142, "structure_is_by_analogy": true}, {"formula": "Sr4Cd3", "space_group": "I4/mmm", "share_of_atoms": 0.135, "formation_energy_eV_per_atom": -0.299, "structure_is_by_analogy": true}], "energy_above_that_mixture_meV_per_atom": 11}, "structure": {"cell": {"a": 5.743, "b": 14.008, "c": 7.659, "beta": 111.08}, "sites": [["Li", "2a", 0, 0, 0], ["Li", "8j", 0.1176, 0.1145, 0.7279], ["Li", "8j", 0.1578, 0.322, 0.8476], ["Sr", "2d", 0, 0.5, 0.5], ["Cd", "2b", 0, 0.5, 0], ["Cd", "4f", 0.25, 0.25, 0.5]], "relaxed_in": "r²SCAN", "before_relaxation": {"source": "a calculated one from the Alexandria database", "space_group": "C2/m", "cell": {"a": 5.761, "b": 14.106, "c": 7.506, "beta": 110.51}, "sites": [["Li", "2a", 0, 0, 0], ["Li", "8j", 0.1128, 0.1134, 0.727], ["Li", "8j", 0.1582, 0.3207, 0.8515], ["Sr", "2d", 0, 0.5, 0.5], ["Cd", "2b", 0, 0.5, 0], ["Cd", "4f", 0.25, 0.25, 0.5]]}}, "notes_on_the_results": {"notes": ["The relaxed crystal is itself among the listed phases, one from Alexandria.", "The magnetic order is undecided, since no order with opposed spins was tried."]}, "run_times": {"relaxation_and_ground_state": ["The learned potential PET-MAD, first guess at the structure, which DFT may not use (13 atoms): 9 s on 4 vCPUs (Intel Xeon).", "r²SCAN single point, 2 runs (13 atoms): 19 s (144 k-points, light settings) and 43 s (36 k-points, spin-polarised) on 4 vCPUs (Intel Xeon).", "r²SCAN single point, 4 runs (13 atoms): from 13 s (375 k-points) to 57 s (375 k-points, spin-polarised) on 16 vCPUs, summing to 1.7 min.", "r²SCAN relaxation, 4 runs (13 atoms): from 22 s (160 k-points, 4 steps) to 2.3 min (375 k-points, spin-polarised, 5 steps) on 16 vCPUs (Intel Xeon), summing to 4.4 min.", "r²SCAN single point with band energies (13 atoms, 375 k-points, bands at 243 k-points, spin-polarised): 1.7 min on 16 vCPUs (Intel Xeon).", "Together these used 2.2 vCPU-hours."]}}